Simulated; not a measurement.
{"formula": "C14H8Cu2N6O", "space_group": "C2/c", "property": "refractive index and optical absorption", "method": {"name": "r²SCAN+rVV10 by independent particles, moved to HSE06's gap, without excitons, local fields, phonons or spin–orbit coupling", "program": "dft", "known_error": "In our tests on 54 crystals with direct gaps over 1.2 eV, it missed the refractive index measured below the gap by 3% on average, while Abbe numbers were about a quarter too high, and absorption near the edge was often only half the measured."}, "notes": ["The onsets share the error of HSE06's gap. In our tests on 80 compounds of Cu or Ag, HSE06 missed the measured gap by 0.35 eV on average, and was usually too narrow.", "Coordinates of k are in the reciprocal axes of the conventional cell.", "The remaining notes are on the crystal's structure and ground state.", "r²SCAN+rVV10 puts Cu's and Ag's filled d levels too high, so such a compound's gap is typically 0.6 to 1.1 eV too narrow, and can close."], "caution": "Some of these results are doubtful; see the notes after them.", "values": {"refractive_index_at_long_wavelengths": 1.95, "electronic_permittivity": 3.82, "refractive_index_at_589_nm": 2.06, "refractive_index_at_589_nm_by_polarisation": {"at 3° from c": 1.84, "nearly perpendicular to the bc plane": 2.16, "along b": 2.17}, "birefringence_at_long_wavelengths": 0.264, "birefringence_at_589_nm": 0.333, "abbe_number": null, "onset_of_direct_absorption_at_1_per_μm_eV": 1.97, "onset_above_band_gap_eV": 0.13, "onset_of_direct_absorption_at_10_per_μm_eV": 3.62, "direct_absorption_at_589_nm_per_μm": 2.9, "efficiency_of_an_ideal_solar_cell_0.5_μm_thick_by_direct_absorption_percent": 19.8}, "structure": {"cell": {"a": 9.617, "b": 15.542, "c": 9.269, "beta": 108.59}, "sites": [["Cu", "8f", 0.2116, 0.0508, 0.1653], ["C", "8f", 0.0065, 0.2029, 0.4224], ["C", "8f", 0.0482, 0.289, 0.4387], ["C", "8f", 0.0583, 0.3527, 0.1047], ["C", "8f", 0.1155, 0.2908, 0.7831], ["C", "8f", 0.2055, 0.004, 0.4858], ["C", "8f", 0.2043, 0.3282, 0.1619], ["C", "8f", 0.2361, 0.2408, 0.1701], ["O", "4e", 0, 0.7636, 0.25], ["N", "8f", 0.0754, 0.3713, 0.7713], ["N", "8f", 0.1337, 0.1781, 0.1306], ["N", "8f", 0.2067, 0.026, 0.3654], ["H", "8f", 0.0287, 0.4203, 0.0939], ["H", "8f", 0.0862, 0.1511, 0.4526], ["H", "8f", 0.163, 0.3066, 0.4843], ["H", "8f", 0.209, 0.1244, 0.8036]], "relaxed_in": "r²SCAN+rVV10", "starting_structure": "a measured one from the Crystallography Open Database"}, "ground_state": {"method": "r²SCAN+rVV10", "program": "dft", "energy_above_hull_meV_per_atom": 292, "magnetic_order": "none"}, "notes_on_the_results": {"notes": ["Every transition is moved up by 1.05 eV, which makes the least direct gap 1.96 eV, as in HSE06. The band gap in HSE06 is 1.85 eV, and without phonons nothing is absorbed between the two.", "The transition across r²SCAN+rVV10's least direct gap, at a point near k = (0.32, 0.03, −0.39), is forbidden or nearly so: its Kane energy 2|p|²/m is under 0.01 eV. The first transition at that point whose mean Kane energy is 1 eV or more lies 2.45 eV higher.", "Some polarisation reaches 1 per μm at 1.96 eV, and at 2.79 eV all of them do, a spread of 0.82 eV. The first polarisation lies along b and the last at 34° from a, 90° apart.", "Up to 9 eV, the mean ε₂, smoothed by 0.1 eV, has 5 peaks, of which the lowest in energy and the most prominent are 1.2 at 2.9 eV, 1.2 at 3.7 eV, 5.9 at 4.4 eV and 5.0 at 5.9 eV.", "Light of 589 nm lies above the direct gap, so the index there is the real part of a complex one, which we haven't tested and which can change fast with the wavelength. The mean index rises by 0.0027 from 656 to 486 nm, for an Abbe number of 396.9, which doesn't count, since the crystal absorbs at or near those wavelengths.", "The mean indices, the absorption, its onsets and the efficiency are from n and k averaged over the three principal polarisations, whose permittivities are the eigenvalues of the complex tensor. The electronic permittivity is the mean of those eigenvalues in the static limit, and so needn't be the mean index squared. At 589 nm the three polarisations have indices of 1.84, 2.16 and 2.17, and coefficients 4πk/λ of 3.9, 0.26 and 4.5 per μm. The onsets that are given for single polarisations are for linear ones, which needn't be these. Where the polarisations differ much, a real film or powder can be far from their mean, depending on its grains' size and orientation.", "Sunlight (AM1.5G) offers 18.4 mA/cm² above the band gap of 1.85 eV, of which a film 500 nm thick on a mirror, with no reflection at its front, absorbs 14.0 by direct transitions. With only the radiative loss of a perfect absorber with that gap, a film's efficiency would be 19.8%. That is as uncertain as the absorption near the edge.", "The shift exceeds the gap that it corrects, so the strength of the absorption near the edge is uncertain. Local fields would lower the index and the absorption most for light polarised perpendicular to its chains.", "The remaining notes are on the crystal's structure and ground state.", "Its volume ends 5% smaller than in the measured structure from which it began. The calculation leaves out thermal and zero-point expansion."]}, "run_times": {"this_property": ["HSE06 single point with band energies (62 atoms, 3×3×3 k-mesh, bands at 8 k-points): 46 s on 32 vCPUs (AMD EPYC).", "r²SCAN+rVV10 single point with independent-particle optics (62 atoms, 63 k-points, 293 bands, k·p interpolation between the k-points): 73 s on 16 vCPUs (AMD EPYC).", "r²SCAN+rVV10 single point with independent-particle optics (62 atoms, 63 k-points, 1 k-point for the optics, 75 empty bands): 72 s on 16 vCPUs (AMD EPYC).", "Together these used 63 vCPU-minutes."]}}